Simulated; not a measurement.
{"formula": "ThPu2O6", "space_group": "P-3m1", "property": "band gap", "method": {"name": "HSE06, without phonons or spin–orbit coupling", "program": "dft", "known_error": "In our tests on four magnetic dioxides of actinides, HSE06 missed the measured gap by 0.3 eV on average."}, "notes": ["The least direct gap is taken within one spin.", "HSE06's band edges were sought on its k-mesh, at points where the ground state's bands lie at or near their edges, and where its own levels pointed to a narrower gap. So a place that symmetry doesn't fix is usually taken from those bands, and is only rough.", "Spin–orbit coupling, which is left out, splits a partly filled f shell, and may change this gap markedly.", "Coordinates of k are in the reciprocal axes of the conventional cell.", "The remaining notes are on the crystal's structure and ground state.", "A partly filled 5f shell has several states in r²SCAN, and a calculation can end in one that is up to 0.1 eV per atom above the lowest, with another gap and another ranking of the magnetic orders.", "r²SCAN puts the filled 5f levels of plutonium too high and the empty ones too low, so the real gap may be much wider than r²SCAN's, as it was by 1.5 to 2 eV in our tests of three dioxides.", "r²SCAN can choose the wrong magnetic order, or give one to a crystal that really has none."], "caution": "The crystal's structure or ground state is in some doubt; see the notes after the results.", "values": {"band_gap_eV": 2.25, "gap_type": "indirect", "valence_top_at": "Γ", "conduction_bottom_at": "K", "least_direct_gap_eV": 2.96, "least_direct_gap_at": "near k = (0.21, 0.21, 0.48)", "band_gap_with_spin_orbit_eV": null}, "structure": {"cell": {"a": 3.859, "c": 9.537}, "sites": [["Th", "1a", 0, 0, 0], ["Pu", "2d", "1/3", "2/3", 0.337], ["O", "2c", 0, 0, 0.2585], ["O", "2d", "1/3", "2/3", 0.0878], ["O", "2d", "1/3", "2/3", 0.5851]], "relaxed_in": "r²SCAN", "starting_structure": "a guess, made by putting other elements into another crystal's structure, and relaxing or resizing it with learned potentials"}, "ground_state": {"method": "r²SCAN", "program": "dft", "energy_above_hull_meV_per_atom": 14, "band_gap_eV": 0.7, "band_gap_with_spin_orbit_eV": 0.7, "magnetic_order": "ferromagnetic", "kind_of_order_is_decided_in_this_method": false}, "notes_on_the_results": {"notes": ["Both edges belong to the majority spin.", "HSE06 with spin–orbit coupling isn't set up here for magnets. The change that the coupling makes in r²SCAN would leave a gap of 2.25 eV, but what it does to this partly filled shell there needn't hold in HSE06.", "The remaining notes are on the crystal's structure and ground state.", "The ground state's moments on plutonium are the spins alone, without the orbital moments that spin–orbit coupling brings. The real moments on plutonium, and their order, may be quite different, or they may vanish.", "The magnetic order is undecided, since the lowest states are too close to rank with confidence.", "A run with spin–orbit coupling can settle in several states, so it was started both afresh and from the saved density of a run without the coupling. The start from the density gives the values with the coupling, since it ended 151 meV per Pu atom below the fresh start, which had no gap, or one under 0.05 eV. These starts can't rule out a still lower state. Each run that read the density was on the DFT code, and its time includes a repeat of the run that saved it."]}, "run_times": {"this_property": ["HSE06 single point with band energies, 3 runs (9 atoms, 81 k-points, spin-polarised): from 63 s (bands at 1 k-point) to 15 min (bands at 5 k-points) on 16 vCPUs, summing to 19 min.", "PBEsol+U single point, 2 runs (9 atoms, 36 k-points, spin-polarised): 9 to 22 s each on 4 vCPUs (Intel Xeon).", "PBEsol+U search for the lowest filling of the orbitals (9 atoms, 36 k-points, spin-polarised, light settings): 1.8 min on 4 vCPUs (Intel Xeon).", "Together these used 5.2 vCPU-hours."]}}